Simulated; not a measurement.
{"material": "amorphous SiO₂/largely crystalline HfO₂ with an oxide layer of 50% Ge and 50% Li, at 3.6×10¹⁴ cations/cm²", "family": "thinner and thicker dipole layers between amorphous silica and largely crystalline hafnia", "design": {"dopant": "Li", "codopant": "Ge", "share": 50, "cations": 4}, "added_cations_1e14_per_cm2": {"Ge": 1.81, "Li": 1.81}, "method": "Learned potentials made this structure. NEP89 quenched the two films, and PET-MAD relaxed them, and then, with every mass set to 25 u, melted the middle of the stack at 5000 K, held it at 3200 K for 4.5 ps, cooled it to 1400 K in 9 ps and then to 100 K, and relaxed it. r²SCAN at 500 eV (PAW, Γ point, dipole correction) then relaxed it for up to 12 steps, towards 0.12 eV/Å. Atoms tagged 0 stayed where the potentials put them, and those tagged 2 moved as one body. The undoped stacks' and crystalline oxides' values were calculated beforehand in the DFT code, with the same PAW files. A threshold shift is the vacuum step of a blank, which is the same stack with a layer of HfO₂, less this stack's. The blank's layer has as many cations as this one. What HSE06 adds to the blank is taken from a blank with eight. No cell was tested for whether bonds still join the silica to the hafnia.", "check_against_measurements": "At this dose the method failed its check. With La, Al and Y, mean shifts from the blank were 0.165 V off, where predicting no shift gives 0.166, though the three came out in the measured order. From the stack with no layer, which wasn't the check's zero, they were 0.05 V off. The measured values were interpolated or scaled from other doses, and the other elements and quantities are unchecked at this one. No measured shift was compared for Ge. No measured shift was compared for Li.", "limits": "There is no silicon channel, gate metal or fixed charge, and the layer was put at the interface by hand. The potentials have no explicit long-range electrostatics. PET-MAD's energies favour large dipoles more than r²SCAN's do, so it probably exaggerates differences between layers. The slab's free faces can set its gap. The melt's height is fixed by an assumed volume for each oxide, which the added thickness mostly repeats.", "note": "This is one small glass. Its step scatters from glass to glass by 0.6 to 1.2 V, depending on the layer, so only the mean of many is a prediction. A state's shares are as the DFT code divides it among the atoms, and another division would give other shares.", "zero_of_the_shifts": "The blank only adds HfO₂ to HfO₂, which should shift nothing, yet its vacuum step lies 0.21 ± 0.05 V from that of the stack with no layer, for an unknown cause. So the zero of these shifts is unsure by about that much, and those from the blank were mostly more negative than the measured ones.", "threshold_shift_of_all_cells_V": {"mean": -0.476, "standard_error": 0.076, "cells": 126, "mean_from_the_stack_with_no_layer": -0.257}, "r2SCAN": {"vacuum_step_hafnia_less_silica_eV": -0.525, "slab_gap_eV": 4.214, "highest_filled_state_shares": {"O": 0.94, "Si": 0.04, "Hf": 0.0, "Li": 0.02, "Ge": 0.0}, "lowest_empty_state_shares": {"O": 0.45, "Si": 0.01, "Hf": 0.5, "Li": 0.0, "Ge": 0.04}, "threshold_shift_V": -1.361, "largest_force_left_eV_per_angstrom": 0.08, "dopants": {"Ge": {"effective_coordination_number": 4.44, "oxygen_bond_angstrom": 1.813, "share_of_its_oxygens_on_Si": 0.11, "share_of_its_oxygens_on_Hf": 0.89}, "Li": {"effective_coordination_number": 2.53, "oxygen_bond_angstrom": 1.912, "share_of_its_oxygens_on_Si": 0.83, "share_of_its_oxygens_on_Hf": 0.33}}, "Si_O_Si_bridges": 42, "oxygens_on_one_Si": 12, "O_O_bonds": 0}, "structure_from_the_learned_potentials": {"cell_angstrom": [10.5, 10.5, 28.0], "elements": "O O Si O Si Si Si O O O O Si O O O O O O O Si O Si O Si O Si Si O O Si O Si O O O O O Si O O Si O Si Si O O Si O O O O Si Si O O O Si O Si O O O O O O O O Si O Si Si O Hf O O Hf O Hf O O Hf O Hf O O O O O Hf Hf O O Hf O O O O Hf O O Hf O O O O O O O Hf Hf O O O O Hf O Hf O Hf Hf O O Hf Hf Hf O O Hf O O Hf O Hf O O O O Hf O Hf O O O O O O Li O Ge O Ge O Li", "tags": "011100011011011010010101011011011011110001000101111110110001100010011101221111111222212112211211212112111122122121222221122211212222211122112121111111111", "positions_angstrom": [[1.367, 3.552, 9.182], [9.97, 1.688, 9.687], [6.761, 5.032, 9.76], [1.627, 4.328, 15.634], [2.68, 0.043, 7.387], [1.785, 3.06, 7.686], [7.221, 2.867, 6.071], [3.203, 0.86, 12.728], [8.965, 9.664, 11.23], [1.906, 1.447, 7.619], [6.493, 8.809, 11.399], [5.44, 7.538, 11.399], [5.672, 4.278, 8.774], [3.836, 8.709, 14.587], [6.491, 8.26, 14.657], [3.459, 10.0, 8.733], [2.416, 7.919, 16.705], [0.466, 3.497, 6.761], [2.461, 7.602, 8.713], [1.642, 1.267, 12.535], [6.526, 1.433, 5.67], [10.409, 7.328, 13.266], [8.234, 2.994, 7.423], [7.446, 9.926, 10.719], [9.153, 5.465, 6.693], [5.045, 7.608, 14.399], [4.272, 1.978, 13.225], [6.089, 9.77, 6.904], [7.024, 1.001, 10.796], [2.933, 9.209, 15.818], [8.081, 5.749, 9.012], [0.088, 9.394, 11.078], [1.614, 2.245, 11.279], [5.876, 3.805, 6.284], [7.828, 2.228, 12.79], [0.541, 8.091, 11.937], [6.055, 6.227, 10.619], [0.427, 2.773, 10.285], [10.291, 7.312, 8.006], [7.688, 7.738, 7.481], [4.943, 3.433, 7.595], [1.621, 10.075, 15.289], [8.811, 6.591, 7.814], [9.366, 3.856, 6.541], [3.839, 0.305, 6.239], [4.018, 8.137, 10.814], [5.399, 0.698, 6.636], [1.331, 4.513, 13.034], [9.717, 6.049, 12.551], [5.184, 1.395, 14.413], [0.84, 6.871, 14.53], [10.269, 4.55, 12.614], [6.785, 2.416, 11.575], [5.242, 8.067, 8.694], [7.186, 3.736, 10.688], [10.081, 3.869, 11.176], [3.756, 8.474, 9.265], [8.5, 3.417, 5.152], [6.584, 8.789, 8.071], [3.488, 3.258, 13.911], [9.859, 4.872, 17.206], [1.533, 9.385, 7.091], [3.312, 3.668, 7.384], [7.314, 9.8, 9.12], [5.227, 2.487, 12.004], [0.505, 9.265, 9.483], [5.182, 1.82, 7.826], [8.058, 3.148, 14.116], [9.454, 3.886, 13.874], [1.903, 3.577, 14.233], [1.046, 8.33, 8.27], [0.632, 0.049, 12.147], [8.476, 9.73, 21.314], [4.978, 0.665, 22.841], [10.294, 1.906, 16.752], [3.228, 3.53, 18.573], [7.341, 9.472, 17.006], [5.125, 5.622, 17.147], [1.903, 9.433, 19.124], [4.99, 7.2, 18.432], [10.209, 3.168, 18.488], [10.223, 5.597, 21.033], [1.472, 4.478, 21.318], [3.226, 0.342, 21.03], [3.224, 5.589, 21.023], [10.211, 10.078, 17.678], [10.226, 0.347, 21.022], [8.486, 1.936, 18.665], [10.058, 8.314, 18.659], [6.726, 7.065, 22.415], [1.474, 0.664, 22.843], [3.069, 5.619, 17.755], [3.428, 0.386, 18.639], [1.471, 3.106, 22.792], [2.126, 1.859, 18.224], [5.06, 7.071, 12.873], [4.971, 3.107, 22.796], [8.218, 8.272, 15.596], [3.224, 3.063, 20.836], [3.715, 10.171, 16.837], [6.524, 2.884, 18.793], [8.473, 5.917, 22.849], [9.286, 10.326, 15.343], [1.351, 4.145, 19.199], [1.026, 6.887, 18.621], [4.658, 1.953, 19.006], [10.224, 8.32, 20.836], [6.725, 8.318, 20.832], [6.716, 8.399, 18.675], [10.226, 7.067, 22.42], [4.975, 5.916, 22.837], [5.054, 9.641, 19.228], [10.226, 3.071, 20.835], [8.477, 4.327, 19.201], [3.226, 7.062, 22.411], [3.225, 8.315, 20.827], [10.226, 1.814, 22.416], [6.727, 0.346, 21.024], [6.726, 1.812, 22.42], [1.047, 6.168, 16.426], [8.385, 9.493, 19.291], [8.476, 0.664, 22.842], [1.475, 9.729, 21.314], [3.225, 1.812, 22.42], [8.27, 0.826, 16.998], [4.411, 3.636, 16.781], [8.474, 8.359, 22.788], [2.912, 7.542, 18.751], [4.974, 8.357, 22.785], [8.477, 3.106, 22.79], [4.974, 4.474, 21.317], [6.726, 5.593, 21.026], [8.475, 4.481, 21.32], [1.196, 2.065, 13.921], [6.878, 4.333, 17.294], [7.19, 6.756, 16.871], [1.477, 8.357, 22.786], [4.976, 9.728, 21.314], [5.072, 4.439, 19.212], [5.83, 2.741, 15.673], [1.477, 5.916, 22.844], [7.951, 2.165, 15.417], [6.72, 3.067, 20.839], [8.426, 6.991, 18.954], [6.717, 4.016, 14.376], [4.738, 6.381, 15.402], [9.369, 10.153, 13.417], [9.215, 8.261, 13.831], [0.324, 0.29, 16.193], [6.385, 1.551, 17.228], [8.287, 5.569, 17.823], [9.844, 7.501, 16.7], [8.36, 1.812, 9.021]]}, "structure_after_r2SCAN": {"cell_angstrom": [10.5, 10.5, 28.0], "elements": "O O Si O Si Si Si O O O O Si O O O O O O O Si O Si O Si O Si Si O O Si O Si O O O O O Si O O Si O Si Si O O Si O O O O Si Si O O O Si O Si O O O O O O O O Si O Si Si O Hf O O Hf O Hf O O Hf O Hf O O O O O Hf Hf O O Hf O O O O Hf O O Hf O O O O O O O Hf Hf O O O O Hf O Hf O Hf Hf O O Hf Hf Hf O O Hf O O Hf O Hf O O O O Hf O Hf O O O O O O Li O Ge O Ge O Li", "tags": "011100011011011010010101011011011011110001000101111110110001100010011101221111111222212112211211212112111122122121222221122211212222211122112121111111111", "positions_angstrom": [[1.367, 3.552, 9.182], [9.984, 1.713, 9.758], [6.764, 5.036, 9.756], [1.816, 4.444, 15.604], [2.68, 0.043, 7.387], [1.785, 3.06, 7.686], [7.221, 2.867, 6.071], [3.272, 0.907, 12.725], [9.018, 9.657, 11.222], [1.906, 1.447, 7.619], [6.532, 8.824, 11.378], [5.475, 7.56, 11.384], [5.672, 4.278, 8.774], [4.068, 8.859, 14.546], [6.711, 8.363, 14.576], [3.459, 10.0, 8.733], [2.653, 8.061, 16.66], [0.466, 3.497, 6.761], [2.461, 7.602, 8.713], [1.711, 1.323, 12.551], [6.526, 1.433, 5.67], [10.612, 7.424, 13.247], [8.234, 2.994, 7.423], [7.5, 9.932, 10.714], [9.153, 5.465, 6.693], [5.248, 7.729, 14.37], [4.36, 2.006, 13.235], [6.089, 9.77, 6.904], [7.115, 1.016, 10.797], [3.18, 9.354, 15.79], [8.081, 5.749, 9.012], [0.147, 9.45, 11.082], [1.663, 2.287, 11.286], [5.876, 3.805, 6.284], [7.956, 2.283, 12.766], [0.713, 8.167, 11.898], [6.057, 6.234, 10.6], [0.455, 2.805, 10.318], [10.291, 7.312, 8.006], [7.688, 7.738, 7.481], [4.943, 3.433, 7.595], [1.892, 10.249, 15.268], [8.811, 6.591, 7.814], [9.366, 3.856, 6.541], [3.839, 0.305, 6.239], [4.039, 8.152, 10.814], [5.399, 0.698, 6.636], [1.451, 4.574, 13.001], [9.874, 6.155, 12.552], [5.268, 1.432, 14.429], [1.073, 6.971, 14.478], [10.388, 4.644, 12.602], [6.876, 2.431, 11.579], [5.242, 8.067, 8.694], [7.231, 3.739, 10.657], [10.148, 3.946, 11.18], [3.756, 8.474, 9.265], [8.5, 3.417, 5.152], [6.584, 8.789, 8.071], [3.591, 3.308, 13.869], [10.118, 5.028, 17.163], [1.533, 9.385, 7.091], [3.312, 3.668, 7.384], [7.314, 9.8, 9.12], [5.324, 2.485, 12.012], [0.505, 9.265, 9.483], [5.182, 1.82, 7.826], [8.191, 3.212, 14.089], [9.564, 3.985, 13.853], [2.025, 3.661, 14.213], [1.046, 8.33, 8.27], [0.667, 0.122, 12.162], [8.744, 9.89, 21.274], [5.246, 0.826, 22.801], [10.534, 2.061, 16.718], [3.486, 3.678, 18.535], [7.583, 9.575, 16.954], [5.402, 5.743, 17.113], [2.182, 9.594, 19.086], [5.272, 7.339, 18.381], [10.471, 3.322, 18.447], [10.491, 5.758, 20.992], [1.739, 4.639, 21.278], [3.494, 0.502, 20.989], [3.492, 5.749, 20.983], [10.497, 10.221, 17.638], [10.494, 0.507, 20.981], [8.743, 2.101, 18.629], [10.31, 8.456, 18.608], [6.994, 7.225, 22.374], [1.742, 0.824, 22.802], [3.337, 5.764, 17.722], [3.685, 0.541, 18.607], [1.739, 3.266, 22.752], [2.408, 2.007, 18.141], [5.164, 7.117, 12.876], [5.239, 3.268, 22.756], [8.424, 8.36, 15.562], [3.491, 3.224, 20.796], [3.99, 10.27, 16.83], [6.782, 3.015, 18.771], [8.741, 6.078, 22.808], [9.533, 10.475, 15.32], [1.609, 4.289, 19.151], [1.295, 7.044, 18.589], [4.913, 2.109, 18.991], [10.492, 8.481, 20.795], [6.993, 8.479, 20.791], [6.948, 8.577, 18.659], [10.493, 7.228, 22.38], [5.243, 6.076, 22.797], [5.327, 9.802, 19.192], [10.494, 3.231, 20.794], [8.758, 4.492, 19.167], [3.494, 7.223, 22.37], [3.493, 8.475, 20.787], [10.494, 1.974, 22.376], [6.995, 0.506, 20.984], [6.994, 1.972, 22.379], [1.289, 6.311, 16.39], [8.639, 9.671, 19.232], [8.744, 0.824, 22.802], [1.743, 9.889, 21.273], [3.493, 1.972, 22.38], [8.526, 0.929, 17.008], [4.66, 3.76, 16.74], [8.742, 8.52, 22.747], [3.18, 7.689, 18.704], [5.242, 8.517, 22.745], [8.745, 3.266, 22.749], [5.242, 4.635, 21.277], [6.994, 5.754, 20.986], [8.743, 4.641, 21.279], [1.288, 2.146, 13.931], [7.144, 4.444, 17.274], [7.471, 6.82, 16.736], [1.745, 8.518, 22.746], [5.244, 9.889, 21.273], [5.339, 4.594, 19.165], [6.006, 2.755, 15.667], [1.745, 6.077, 22.803], [8.131, 2.234, 15.388], [6.988, 3.227, 20.798], [8.652, 7.149, 18.878], [6.83, 4.046, 14.35], [4.951, 6.532, 15.404], [9.52, 10.284, 13.422], [9.444, 8.382, 13.816], [0.569, 0.455, 16.143], [6.63, 1.636, 17.24], [8.54, 5.698, 17.774], [10.102, 7.653, 16.659], [8.376, 1.861, 9.081]]}, "run_times": ["melt and quench of 2 cells with the learned potential PET-MAD, 64 runs (153 atoms): 1,897 to 5,195 s each on 4 vCPUs (AMD EPYC, Intel Xeon).", "r²SCAN relaxation, 127 runs (153 atoms): 91 to 842 s each on 16 vCPUs (AMD EPYC, Intel Xeon).", "HSE06 single point, 4 runs (153 atoms): 380 to 517 s each on 16 vCPUs (AMD EPYC)."]}